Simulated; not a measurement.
{"material": "SrHfO₃/CaZrO₃ on LaAl₀.₂₅Sc₀.₇₅O₃(001)", "family": "junctions of perovskite oxides", "design": {"substrate": "LaAl0.25Sc0.75O3", "face": "001", "first": "SrHfO3", "second": "CaZrO3"}, "junction": "SrHfO₃/CaZrO₃ on LaAl₀.₂₅Sc₀.₇₅O₃(001)", "structure": "perovskite", "substrate": "LaAl₀.₂₅Sc₀.₇₅O₃", "face": "(001)", "method": {"program": "dft", "version": "0.2.0 for most permittivities and relaxations of superlattices", "settings": "PAW at 520 eV. Each layer is relaxed in r²SCAN as a strained bulk crystal. Its band edges are those of a dielectric-dependent hybrid, which is PBE0 with its share of exact exchange set once to the inverse of the layer's electronic permittivity in r²SCAN. r²SCAN adds the shifts from a finer k-mesh and from spin–orbit coupling. The potentials at the atoms of an r²SCAN superlattice line up the two layers, whose middles are held while the interfaces relax, and the barriers are the mean of its two interfaces'."}, "check_against_measurements": {"summary": "The barrier for holes was compared with five measured junctions (Schafranek et al., 2011; Treske et al., 2015; Baniecki et al., 2017; Kim et al., 2019; Hoffmann et al., 2026), which are too few for a verdict. Two of the five are photoemission values that their authors think 0.3 and 0.4 eV too small, and two more junctions were left out since laboratories disagree. Its mean error was 0.58 eV in a value, more than the measured values' mean size of 0.34 eV, and 0.43 eV in a change between two junctions, which beats predicting no change (0.73 eV) only through one of the five. Two barriers calculated as 1.1 eV were measured as 0.16 and 0.30 eV, and one calculated as −0.54 eV as 0.15 eV. HSE06, which hadn't been chosen beforehand, did better on the same five, with 0.37 eV in a value and 0.16 eV in a change. The barrier for electrons did worse than predicting no change, with a mean error of 1.2 eV on six junctions, whose values were derived from valence offsets and gaps, or from tunnelling fits that their authors call underestimates (Kim et al., 2017 and 2019; Cho et al., 2021). Alloys and the gaps are unchecked.", "properties": {"barrier for holes": {"bar": "missed, with too few cases, an error in a change of 0.43 eV, against a bar of 0.35 and 0.73 for predicting no change, and an error in a value of 0.58 eV, against a bar of 0.17", "least_change_taken_as_resolved": "0.75 eV"}}, "failed": {"barrier for electrons": "an error in a change of 0.83 eV, against a bar of 0.13 and 0.27 for predicting no change"}}, "warnings": "An alloy is one small ordered cell, the interfaces are undoped, and the atoms don't vibrate. Whether a layer could be grown, or would relax its strain, separate or take another structure, is untested. Each bulk layer keeps a centre of inversion, so a ferroelectric is calculated unpolarised. The superlattice's free planes can polarise. In five junctions with a titanate, barring their moves in the plane changed the r²SCAN line-up by up to 0.05 eV. Relaxed in the DFT code's r²SCAN, eleven alloys' lattice constants lay from 0.1% below to 0.8% above the interpolated ones, so an alloy's strains can be out by that much. Two B cations in equal amounts are in rock-salt order, whose gap may be far from a random alloy's. The layers share an AO plane at one interface and a BO₂ plane at the other, and the barriers are the mean of the two. Those planes leave no charge even where the cations' valences differ, so any electron gas is left out.", "definitions": "The barrier for electrons is the second layer's conduction edge less the first's, and that for holes is the first's valence edge less the second's. Of the four methods, the last is the result, and the only one that the check against measurements speaks of. The substrate only sets the lattice in the plane. Strain is positive under tension, against a lattice that in an alloy is interpolated linearly between calculated ones.", "barriers_from_the_first_layer_into_the_second_eV": {"r²SCAN": {"electrons": -0.182, "holes": 0.02}, "HSE06": {"electrons": -0.166, "holes": -0.01}, "dielectric-dependent hybrid": {"electrons": -0.198, "holes": -0.061}, "that hybrid with spin–orbit coupling": {"electrons": -0.112, "holes": -0.02}}, "calculated_alignment": "between straddling and staggered, as one barrier is under 0.1 eV", "layers": [{"material": "SrHfO₃", "is_an_ordered_model_of_an_alloy": false, "strains_along_the_cell_vectors_in_the_plane_percent": [-2.42, -2.42], "principal_strains_in_the_plane_percent": [-2.42, -2.42], "strain_along_the_growth_percent": 2.44, "mean_bonds_A": {"Hf–O": 2.066}, "mean_B_O_B_angles_degrees": {"in the plane": 152.8, "across the plane": 180.0}, "electronic_permittivity_r2scan": 4.11, "share_of_exact_exchange": 0.244, "orbitals_of_the_edges_r2scan": {"valence": {"O 2p": 0.98, "Hf 5p": 0.008, "Hf 4f": 0.01}, "conduction": {"O 2p": 0.035, "Hf 5d": 0.965}}, "gap_eV": {"r²SCAN": 4.684, "HSE06": 5.765, "dielectric-dependent hybrid": 6.456, "that hybrid with spin–orbit coupling": 6.311}, "structure_before_relaxing_A": {"symbols": ["O", "O", "O", "O", "O", "O", "O", "O", "O", "O", "O", "O", "Hf", "Hf", "Hf", "Hf", "Sr", "Sr", "Sr", "Sr"], "cell": [[5.64, 0.0, 0.0], [0.0, 5.64, 0.0], [0.0, 0.0, 8.295143]], "positions": [[1.269, 1.551, -0.207382], [4.089, 1.269, 0.207382], [1.551, 4.371, -0.207382], [4.371, 4.089, 0.207382], [0.281995, 0.0, 2.073786], [2.538005, 2.82, 2.073786], [1.551, 1.269, 4.354954], [4.371, 1.551, 3.940189], [1.269, 4.089, 4.354954], [4.089, 4.371, 3.940189], [-0.281995, 0.0, 6.221357], [3.101995, 2.82, 6.221357], [0.0, 0.0, 0.0], [2.82, 2.82, 0.0], [0.0, 0.0, 4.147571], [2.82, 2.82, 4.147571], [2.82, 0.0, 2.073786], [0.0, 2.82, 2.073786], [2.82, 0.0, 6.221357], [0.0, 2.82, 6.221357]]}, "structure_after_relaxing_A": {"symbols": ["O", "O", "O", "O", "O", "O", "O", "O", "O", "O", "O", "O", "Hf", "Hf", "Hf", "Hf", "Sr", "Sr", "Sr", "Sr"], "cell": [[5.64, 0.0, 0.0], [0.0, 5.64, 0.0], [0.0, 0.000203, 8.37382]], "positions": [[1.068667, 1.751528, 8.373312], [3.888667, 1.068674, 0.000508], [1.751333, 4.571528, 8.373312], [4.571333, 3.888674, 0.000508], [0.000795, 5.1e-05, 2.093455], [2.819205, 2.820051, 2.093455], [1.751333, 1.068776, 4.187418], [4.571333, 1.751427, 4.186402], [1.068667, 3.888776, 4.187418], [3.888667, 4.571427, 4.186402], [5.639205, 0.000152, 6.280365], [2.820795, 2.820152, 6.280365], [0.0, -0.0, 0.0], [2.82, 2.82, 0.0], [-0.0, 0.000101, 4.18691], [2.82, 2.820101, 4.18691], [2.819759, 5.1e-05, 2.093455], [0.000241, 2.820051, 2.093455], [2.820241, 0.000152, 6.280365], [-0.000241, 2.820152, 6.280365]]}}, {"material": "CaZrO₃", "is_an_ordered_model_of_an_alloy": false, "strains_along_the_cell_vectors_in_the_plane_percent": [-0.55, -0.55], "principal_strains_in_the_plane_percent": [-0.55, -0.55], "strain_along_the_growth_percent": 0.32, "mean_bonds_A": {"Zr–O": 2.095}, "mean_B_O_B_angles_degrees": {"in the plane": 145.6, "across the plane": 144.8}, "electronic_permittivity_r2scan": 4.26, "share_of_exact_exchange": 0.235, "orbitals_of_the_edges_r2scan": {"valence": {"O 2p": 0.989, "Zr 4p": 0.011}, "conduction": {"O 2p": 0.033, "Zr 4d": 0.967}}, "gap_eV": {"r²SCAN": 4.523, "HSE06": 5.588, "dielectric-dependent hybrid": 6.196, "that hybrid with spin–orbit coupling": 6.18}, "structure_before_relaxing_A": {"symbols": ["O", "O", "O", "O", "O", "O", "O", "O", "O", "O", "O", "O", "Zr", "Zr", "Zr", "Zr", "Ca", "Ca", "Ca", "Ca"], "cell": [[5.64, 0.0, 0.0], [0.0, 5.64, 0.0], [0.0, 0.0, 8.04642]], "positions": [[1.269, 1.551, -0.201161], [4.089, 1.269, 0.201161], [1.551, 4.371, -0.201161], [4.371, 4.089, 0.201161], [0.282, 0.0, 2.011605], [2.538, 2.82, 2.011605], [1.269, 1.551, 4.224371], [4.089, 1.269, 3.822049], [1.551, 4.371, 4.224371], [4.371, 4.089, 3.822049], [-0.282, 0.0, 6.034815], [3.102, 2.82, 6.034815], [0.0, 0.0, 0.0], [2.82, 2.82, 0.0], [0.0, 0.0, 4.02321], [2.82, 2.82, 4.02321], [2.82, 0.0, 2.011605], [0.0, 2.82, 2.011605], [2.82, 0.0, 6.034815], [0.0, 2.82, 6.034815]]}, "structure_after_relaxing_A": {"symbols": ["O", "O", "O", "O", "O", "O", "O", "O", "O", "O", "O", "O", "Zr", "Zr", "Zr", "Zr", "Ca", "Ca", "Ca", "Ca"], "cell": [[5.64, 0.0, 0.0], [0.0, 5.64, 0.0], [0.0, 0.0, 8.045734]], "positions": [[1.114369, 1.703503, 7.58945], [3.934369, 1.116497, 0.456284], [1.705631, 4.523503, 7.58945], [4.525631, 3.936497, 0.456284], [0.597363, 0.226353, 2.011433], [2.222637, 3.046353, 2.011433], [1.114369, 1.703503, 4.479151], [3.934369, 1.116497, 3.566583], [1.705631, 4.523503, 4.479151], [4.525631, 3.936497, 3.566583], [5.042637, -0.226353, 6.0343], [3.417363, 2.593647, 6.0343], [0.0, 0.0, -0.0], [2.82, 2.82, -0.0], [0.0, 0.0, 4.022867], [2.82, 2.82, 4.022867], [2.881503, -0.26215, 2.011433], [-0.061503, 2.55785, 2.011433], [2.758497, 0.26215, 6.0343], [0.061503, 3.08215, 6.0343]]}}], "superlattice": {"thicknesses_A": {"CaZrO₃": 22.1, "SrHfO₃": 27.2}, "atoms_held": [1, 3, 6, 8, 11, 14, 17, 20, 23, 26, 29, 31, 34, 36, 39, 42, 45, 48, 51, 53, 56, 59, 63, 66, 70, 73, 76, 79, 82, 85, 89, 92, 95, 98, 102, 105, 108, 111, 115, 118], "structure_before_relaxing_A": {"symbols": ["O", "O", "O", "O", "O", "O", "O", "O", "O", "O", "O", "O", "O", "O", "O", "O", "O", "O", "O", "O", "O", "O", "O", "O", "O", "O", "O", "O", "O", "O", "O", "O", "O", "Zr", "Zr", "Zr", "Zr", "Zr", "Zr", "Zr", "Zr", "Zr", "Zr", "Zr", "Ca", "Ca", "Ca", "Ca", "Ca", "Ca", "Ca", "Ca", "Ca", "Ca", "Ca", "O", "O", "O", "O", "O", "O", "O", "O", "O", "O", "O", "O", "O", "O", "O", "O", "O", "O", "O", "O", "O", "O", "O", "O", "O", "O", "O", "O", "O", "O", "O", "O", "O", "O", "O", "O", "O", "O", "O", "Hf", "Hf", "Hf", "Hf", "Hf", "Hf", "Hf", "Hf", "Hf", "Hf", "Hf", "Hf", "Hf", "Sr", "Sr", "Sr", "Sr", "Sr", "Sr", "Sr", "Sr", "Sr", "Sr", "Sr", "Sr", "Sr"], "cell": [[5.64, 0.0, 0.0], [0.0, 5.64, 0.0], [0.0, 0.00066, 49.340684]], "positions": [[1.114369, 1.704163, 48.8844], [1.114369, 1.703503, 7.58945], [1.114369, 1.703503, 15.635184], [3.934369, 1.116497, 8.502018], [3.934369, 1.116497, 16.547752], [1.705631, 4.524163, 48.8844], [1.705631, 4.523503, 7.58945], [1.705631, 4.523503, 15.635184], [4.525631, 3.936497, 8.502018], [4.525631, 3.936497, 16.547752], [0.597363, 0.226353, 2.011433], [0.597363, 0.226353, 10.057167], [0.597363, 0.226353, 18.102901], [2.222637, 3.046353, 2.011433], [2.222637, 3.046353, 10.057167], [2.222637, 3.046353, 18.102901], [1.114369, 1.703503, 4.479151], [1.114369, 1.703503, 12.524885], [1.114369, 1.703503, 20.570619], [3.934369, 1.116497, 3.566583], [3.934369, 1.116497, 11.612317], [3.934369, 1.116497, 19.658051], [1.705631, 4.523503, 4.479151], [1.705631, 4.523503, 12.524885], [1.705631, 4.523503, 20.570619], [4.525631, 3.936497, 3.566583], [4.525631, 3.936497, 11.612317], [4.525631, 3.936497, 19.658051], [5.042637, 5.413647, 6.0343], [5.042637, 5.413647, 14.080034], [3.417363, 2.593647, 6.0343], [3.417363, 2.593647, 14.080034], [3.417363, 2.593647, 22.125768], [0.0, -0.0, 0.0], [0.0, 5.64, 8.045734], [0.0, 5.64, 16.091468], [2.82, 2.82, 8.045734], [2.82, 2.82, 16.091468], [0.0, 5.64, 4.022867], [0.0, 5.64, 12.068601], [0.0, 5.64, 20.114335], [2.82, 2.82, 4.022867], [2.82, 2.82, 12.068601], [2.82, 2.82, 20.114335], [2.881503, 5.37785, 2.011433], [2.881503, 5.37785, 10.057167], [2.881503, 5.37785, 18.102901], [5.578497, 2.55785, 2.011433], [5.578497, 2.55785, 10.057167], [5.578497, 2.55785, 18.102901], [2.758497, 0.26215, 6.0343], [2.758497, 0.26215, 14.080034], [0.061503, 3.08215, 6.0343], [0.061503, 3.08215, 14.080034], [0.061503, 3.08215, 22.125768], [1.068667, 1.751376, 24.218716], [1.068667, 1.751579, 32.592535], [1.068667, 1.751782, 40.966356], [3.888667, 1.068725, 24.219732], [3.888667, 1.068928, 32.593552], [3.888667, 1.069131, 40.967372], [3.888667, 1.068674, 0.000508], [1.751333, 4.571376, 24.218716], [1.751333, 4.571579, 32.592535], [1.751333, 4.571782, 40.966356], [4.571333, 3.888725, 24.219732], [4.571333, 3.888928, 32.593552], [4.571333, 3.889131, 40.967372], [4.571333, 3.888674, 0.000508], [0.000795, 5.640102, 26.312678], [0.000795, 5.640305, 34.686498], [0.000795, 5.640508, 43.060318], [2.819205, 2.820102, 26.312678], [2.819205, 2.820305, 34.686498], [2.819205, 2.820508, 43.060318], [1.751333, 1.068827, 28.406642], [1.751333, 1.06903, 36.780462], [1.751333, 1.069233, 45.154282], [4.571333, 1.751478, 28.405626], [4.571333, 1.751681, 36.779446], [4.571333, 1.751884, 45.153266], [1.068667, 3.888827, 28.406642], [1.068667, 3.88903, 36.780462], [1.068667, 3.889233, 45.154282], [3.888667, 4.571478, 28.405626], [3.888667, 4.571681, 36.779446], [3.888667, 4.571884, 45.153266], [5.639205, 5.64, 22.125768], [5.639205, 5.640203, 30.499588], [5.639205, 5.640406, 38.873408], [5.639205, 5.640609, 47.247228], [2.820795, 2.820203, 30.499588], [2.820795, 2.820406, 38.873408], [2.820795, 2.820609, 47.247228], [-0.0, 5.640051, 24.219224], [-0.0, 5.640254, 32.593044], [-0.0, 5.640457, 40.966864], [2.82, 2.820051, 24.219224], [2.82, 2.820254, 32.593044], [2.82, 2.820457, 40.966864], [2.82, 2.82, 0.0], [-0.0, 5.640152, 28.406134], [-0.0, 5.640355, 36.779954], [-0.0, 5.640558, 45.153774], [2.82, 2.820152, 28.406134], [2.82, 2.820355, 36.779954], [2.82, 2.820558, 45.153774], [2.819759, 5.640102, 26.312678], [2.819759, 5.640305, 34.686498], [2.819759, 5.640508, 43.060318], [0.000241, 2.820102, 26.312678], [0.000241, 2.820305, 34.686498], [0.000241, 2.820508, 43.060318], [2.820241, 5.64, 22.125768], [2.820241, 5.640203, 30.499588], [2.820241, 5.640406, 38.873408], [2.820241, 5.640609, 47.247228], [5.639759, 2.820203, 30.499588], [5.639759, 2.820406, 38.873408], [5.639759, 2.820609, 47.247228]]}, "structure_after_relaxing_A": {"symbols": ["O", "O", "O", "O", "O", "O", "O", "O", "O", "O", "O", "O", "O", "O", "O", "O", "O", "O", "O", "O", "O", "O", "O", "O", "O", "O", "O", "O", "O", "O", "O", "O", "O", "Zr", "Zr", "Zr", "Zr", "Zr", "Zr", "Zr", "Zr", "Zr", "Zr", "Zr", "Ca", "Ca", "Ca", "Ca", "Ca", "Ca", "Ca", "Ca", "Ca", "Ca", "Ca", "O", "O", "O", "O", "O", "O", "O", "O", "O", "O", "O", "O", "O", "O", "O", "O", "O", "O", "O", "O", "O", "O", "O", "O", "O", "O", "O", "O", "O", "O", "O", "O", "O", "O", "O", "O", "O", "O", "O", "Hf", "Hf", "Hf", "Hf", "Hf", "Hf", "Hf", "Hf", "Hf", "Hf", "Hf", "Hf", "Hf", "Sr", "Sr", "Sr", "Sr", "Sr", "Sr", "Sr", "Sr", "Sr", "Sr", "Sr", "Sr", "Sr"], "cell": [[5.64, 0.0, 0.0], [0.0, 5.64, 0.0], [0.0, 0.00066, 49.340684]], "positions": [[1.062503, 1.75208, 49.071058], [1.114369, 1.703503, 7.58945], [1.117457, 1.700824, 15.619613], [3.934369, 1.116497, 8.502018], [3.929603, 1.119763, 16.5594], [1.763873, 4.562811, 49.073111], [1.705631, 4.523503, 7.58945], [1.697982, 4.523322, 15.640859], [4.525631, 3.936497, 8.502018], [4.520981, 3.944118, 16.56024], [0.556333, 0.205501, 2.02111], [0.597363, 0.226353, 10.057167], [0.586798, 0.260793, 18.102476], [2.269617, 3.019312, 2.010715], [2.222637, 3.046353, 10.057167], [2.221661, 3.024054, 18.097368], [1.123896, 1.682729, 4.47853], [1.114369, 1.703503, 12.524885], [1.055972, 1.770782, 20.585113], [3.913676, 1.085959, 3.555977], [3.934369, 1.116497, 11.612317], [3.921953, 1.130185, 19.724135], [1.695943, 4.501824, 4.475653], [1.705631, 4.523503, 12.524885], [1.735169, 4.574841, 20.413739], [4.545724, 3.906668, 3.555138], [4.525631, 3.936497, 11.612317], [4.502188, 3.967896, 19.694142], [5.033133, 5.405913, 6.03574], [5.042637, 5.413647, 14.080034], [3.425795, 2.586315, 6.03391], [3.417363, 2.593647, 14.080034], [3.295228, 2.774413, 22.174111], [0.03804, -0.031469, 0.014436], [0.0, 5.64, 8.045734], [-0.005661, 5.650922, 16.090728], [2.82, 2.82, 8.045734], [2.818449, 2.822205, 16.089793], [-0.016568, 5.633125, 4.030751], [0.0, 5.64, 12.068601], [0.016724, 5.648905, 20.10313], [2.835038, 2.812261, 4.027483], [2.82, 2.82, 12.068601], [2.780037, 2.824593, 20.108442], [2.85295, 5.376935, 1.959045], [2.881503, 5.37785, 10.057167], [2.872112, 5.378557, 18.134992], [5.605815, 2.558174, 1.958785], [5.578497, 2.55785, 10.057167], [5.563406, 2.581685, 18.129859], [2.746185, 0.258383, 6.024388], [2.758497, 0.26215, 14.080034], [0.072685, 3.078002, 6.025259], [0.061503, 3.08215, 14.080034], [-0.018631, 3.045983, 22.242289], [1.110432, 1.737057, 23.901846], [1.068667, 1.751579, 32.592535], [1.064033, 1.760719, 40.940707], [3.909725, 1.101107, 24.435969], [3.888667, 1.068928, 32.593552], [3.895292, 1.080964, 40.991716], [3.92009, 1.102313, 0.321613], [1.709572, 4.539474, 24.076296], [1.751333, 4.571579, 32.592535], [1.755641, 4.580684, 40.940897], [4.56, 3.926405, 24.463463], [4.571333, 3.888928, 32.593552], [4.564269, 3.90097, 40.991799], [4.523607, 3.912608, 0.322045], [0.217983, 5.721143, 26.314537], [0.000795, 5.640305, 34.686498], [0.094636, 5.627702, 43.059685], [2.61602, 2.800252, 26.312937], [2.819205, 2.820305, 34.686498], [2.724617, 2.807286, 43.062033], [1.770372, 1.052126, 28.512831], [1.751333, 1.06903, 36.780462], [1.716638, 1.117785, 45.247522], [4.557129, 1.723188, 28.348854], [4.571333, 1.751681, 36.779446], [4.573629, 1.767322, 45.044109], [1.072126, 3.880098, 28.472123], [1.068667, 3.88903, 36.780462], [1.102988, 3.937777, 45.246873], [3.929174, 4.531904, 28.307641], [3.888667, 4.571681, 36.779446], [3.885523, 4.586316, 45.043596], [5.282067, 5.429101, 22.179221], [5.580765, 5.643973, 30.498681], [5.639205, 5.640406, 38.873408], [5.395391, 5.607447, 47.240652], [2.878013, 2.853142, 30.498623], [2.820795, 2.820406, 38.873408], [3.062917, 2.787011, 47.251524], [-0.018608, 5.673109, 24.221135], [0.0, 5.640254, 32.593044], [0.004579, 5.648488, 40.967458], [2.850446, 2.84935, 24.21873], [2.82, 2.820254, 32.593044], [2.815009, 2.828486, 40.968925], [2.780107, 2.788756, 0.014707], [0.0229, 5.633724, 28.40406], [0.0, 5.640355, 36.779954], [-0.015516, 5.659884, 45.153528], [2.812409, 2.804033, 28.403389], [2.82, 2.820355, 36.779954], [2.834814, 2.839642, 45.158638], [2.801312, 5.614671, 26.335163], [2.819759, 5.640305, 34.686498], [2.790779, 5.675303, 43.054366], [0.031187, 2.794921, 26.337971], [0.000241, 2.820305, 34.686498], [0.028672, 2.855315, 43.054257], [2.787424, 5.835305, 22.208905], [2.854367, 5.604376, 30.505219], [2.820241, 5.640406, 38.873408], [2.84759, 5.682297, 47.209965], [5.623939, 2.799573, 30.501088], [5.639759, 2.820406, 38.873408], [5.610572, 2.862308, 47.20867]]}}, "run_times": ["r²SCAN relaxation of a strained layer in the DFT code, 4 runs (20 atoms): 33 to 76 s each on 16 vCPUs (Intel Xeon).", "r²SCAN bands and permittivity of a strained layer in the DFT code, 2 runs (20 atoms): 83 to 174 s each on 16 vCPUs (Intel Xeon).", "r²SCAN, HSE06, dielectric-dependent hybrid and spin–orbit levels of a strained layer in the DFT code, 2 runs (20 atoms): 76 to 179 s each on 16 vCPUs (AMD EPYC).", "r²SCAN relaxation of the superlattice (120 atoms): 193 s on 16 vCPUs (AMD EPYC)."]}